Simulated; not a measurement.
{"material": "GaN with Sr on 16.7% of the cation sites and Sn on 16.7% of the cation sites, stress-free", "series": ["GaN with 8 X on cation sites and 8 Sn on cation sites, in a cell of 48 formula units, stress-free: the element X changes", "GaN with 8 Sr on cation sites and 8 X on cation sites, in a cell of 48 formula units, stress-free: the element X changes", "GaN with n Sr on cation sites and n Sn on cation sites, in a cell of 48 formula units, stress-free: the number n changes"], "method": "Plane-wave PAW DFT in our DFT code, with static nuclei, in a neutral periodic cell of 48 formula units, Ga32Sr8Sn8N48. Structures were searched with the learned potential PET-MAD, which also proposed the steps, and relaxed on r²SCAN+rVV10's forces at the k-point (¼, ¼, ¼). Values in r²SCAN, PBEsol and LDA are each relaxed again in that functional, on its own lattice, and HSE06's are single points on the r²SCAN+rVV10 structures. Energies, gaps and charges are taken on four k-points that include Γ, after a search for lower electronic states, which also tries spin in the main method, and in the others if the gap is narrow. A gap is between the last filled and the first empty level there, a defect's included. The smooth cutoff is centred at 570 eV, or 510 eV in HSE06. The cell's size and c/a are free, and it keeps its hexagonal shape. The cations are in one fixed quasi-random arrangement. Coordinations are Hoppe's effective ones, with their weighted bond lengths. The dopants' and vacancies' sites aren't searched again in the reversed state, so it can differ in energy. Uniform reversal is a climbing elastic band on which the columns of atoms along c are held in step. The atoms are otherwise free. A barrier is its top over the starting state. That top wasn't tested for a second unstable direction, so a lower way may lie beside it. The polarisation is half the charge that a reversal moves along c, by Berry phases. Those phases, and the images' and the reversed state's energies, are at (¼, ¼, ¼). The steepest slope is the field along c at which the band's own path would run downhill throughout. Nothing is relaxed in a field, so it only estimates the intrinsic coercive field. Real films switch by nuclei and moving walls, at lower fields. The free path holds no atoms, and its barrier depends on the cell's size. It was searched with PET-MAD, on which its way between the saddles rests. The other methods have only the saddle that is highest in the main one.", "known_errors": ["The checks against measurements give mean differences, for r²SCAN+rVV10 unless another method is named. Our marks were set beforehand. A value's is in brackets, and changes between compositions or stresses have to be within 50% of their size, with 80% going the right way.", "The polarisation, against the remanent one of AlScN, AlBN, AlYN, AlGdN, GaScN and ZnMgO films: 7% off on 15 values (mark 10%); the changes are 37% off; 6 of 6 go the right way. This met our marks.", "The steepest slope of a uniform reversal's energy against its polarisation, in stress-free cells, against alloy films' coercive fields: 4.0 times as large on 9 values (mark 50%). This missed our marks. In clamped AlScN it's 6 times. Films switch by nuclei and moving walls.", "That slope's relative changes, against those of coercive fields: the changes are 39% off; 12 of 14 go the right way. This met our marks.", "Barriers have no measured values. Other dopants weren't checked, nor the effects of vacancies.", "VASP's r²SCAN+rVV10 differs by 1% on 6 barriers (of 228 meV per formula unit on average).", "In undoped crystals, on 24 barriers (of 409 meV per formula unit on average), the differences from the RPA are 3% for r²SCAN+rVV10, 4% for r²SCAN, 8% for PBEsol, 4% for LDA and 2% for HSE06.", "The free path is searched twice, the second time harder, and the lower sound one is kept. ", "Our DFT code warns that the Berry phases' mesh is coarse, but 2×2×4 k-points changed 7 polarisations by 0.2% at most.", "Another quasi-random arrangement of the dopants changed 12 uniform barriers by 4% on average, and 19 meV per formula unit at most."], "doubts": ["Some of these results are doubtful; see the notes after them."], "starting_state": {"r²SCAN+rVV10": {"a_A": 3.36, "c_A": 5.42, "c_over_a": 1.613, "mean_u": 0.3804, "least_and_most_buckling_of_a_column_A": [0.26, 0.84], "volume_per_cation_site_A3": 26.5, "by_element": {"Ga": {"coordination": 3.8, "bond_A": 1.963, "bader_charge_e": 1.62}, "Sr": {"coordination": 4.1, "bond_A": 2.416, "bader_charge_e": 1.45}, "Sn": {"coordination": 4.0, "bond_A": 2.073, "bader_charge_e": 1.98}, "N": {"coordination": 3.4, "bond_A": 1.992, "bader_charge_e": -1.66}}}, "gap_eV": {"r²SCAN+rVV10": 0.51, "HSE06": 1.26}}, "uniform_reversal": {"by the layered hexagonal structure": {"motion": "Each buckled layer flattens, and buckles the other way.", "barrier_meV_per_formula_unit": {"r²SCAN+rVV10": 362.9, "PBEsol": 336.7, "LDA": 347.9, "HSE06": 373.0}, "polarisation_uC_per_cm2": {"r²SCAN+rVV10": 117.3, "PBEsol": 117.0, "LDA": 119.5}, "steepest_slope_as_a_field_there_and_back_MV_per_cm": {"r²SCAN+rVV10": [35.5, 32.8], "PBEsol": [33.9, 31.1], "LDA": [35.1, 32.3]}, "reversed_state's_energy_meV_per_formula_unit": {"r²SCAN+rVV10": -9.5, "PBEsol": -7.0, "LDA": -8.7}, "r²SCAN+rVV10": {"anions'_mean_travel_against_the_cations_A": 1.298, "effective_charge_of_an_anion_over_that_travel_e": -2.99, "images": {"charge_switched_uC_per_cm2": [0.0, 3.6, 11.4, 27.0, 51.7, 81.2, 112.6, 147.8, 181.4, 207.2, 222.4, 230.5, 234.5], "energy_meV_per_formula_unit": [0.0, 13.8, 60.1, 144.0, 253.1, 336.1, 363.3, 330.7, 235.7, 126.0, 47.5, 3.5, -9.5], "largest_force_left_eV_per_A": 0.08}}, "top": {"r²SCAN+rVV10": {"a_A": 3.506, "c_A": 4.93, "c_over_a": 1.406, "mean_u": 0.4973, "least_and_most_buckling_of_a_column_A": [-0.04, 0.07], "volume_per_cation_site_A3": 26.24, "by_element": {"Ga": {"coordination": 3.6, "bond_A": 1.962, "bader_charge_e": 1.62}, "Sr": {"coordination": 4.6, "bond_A": 2.43, "bader_charge_e": 1.44}, "Sn": {"coordination": 4.4, "bond_A": 2.117, "bader_charge_e": 2.04}, "N": {"coordination": 3.2, "bond_A": 1.996, "bader_charge_e": -1.66}}}, "gap_eV": {"r²SCAN+rVV10": 0.59, "HSE06": 1.33}}}}, "lowest_free_path_found": {"search": "PET-MAD relaxed 10 paths, towards 1 reversed state. The one that was kept, by its r²SCAN+rVV10 top, began as the route by the layered hexagonal structure, taken by single columns. It has 18 high summits in PET-MAD, of which r²SCAN+rVV10 refined 1.", "barrier_meV_per_formula_unit": {"r²SCAN+rVV10": 67.4, "PBEsol": 64.1, "LDA": 68.4, "HSE06": 62.9}, "r²SCAN+rVV10": {"barrier_eV_per_cell": 3.24, "barrier_over_the_lowest_uniform_one": 0.19, "columns_at_the_top": {"under a fifth of the way": 11, "on their way": 1, "over four fifths of the way": 12}}, "top": {"r²SCAN+rVV10": {"a_A": 3.373, "c_A": 5.45, "c_over_a": 1.616, "mean_u": 0.5168, "least_and_most_buckling_of_a_column_A": [-0.89, 0.76], "volume_per_cation_site_A3": 26.84, "by_element": {"Ga": {"coordination": 3.8, "bond_A": 1.961, "bader_charge_e": 1.62}, "Sr": {"coordination": 4.2, "bond_A": 2.444, "bader_charge_e": 1.46}, "Sn": {"coordination": 3.9, "bond_A": 2.07, "bader_charge_e": 1.99}, "N": {"coordination": 3.4, "bond_A": 1.988, "bader_charge_e": -1.66}}}, "gap_eV": {"r²SCAN+rVV10": 0.47, "HSE06": 1.26}}}, "changes": {"from": "GaN, stress-free", "the barrier to uniform reversal by the layered hexagonal structure, in meV per formula unit": {"r²SCAN+rVV10": -127.3, "PBEsol": -131.4, "LDA": -139.1, "HSE06": -116.7, "methods_agree_on_the_sign": "yes among these, but the wurtzite phase isn't kept in r²SCAN"}, "the barrier on the lowest free path found, in meV per formula unit": {"r²SCAN+rVV10": -58.8, "PBEsol": -54.4, "LDA": -58.2, "HSE06": -53.5, "methods_agree_on_the_sign": "yes among these, but the wurtzite phase isn't kept in r²SCAN"}, "the polarisation that reverses by the layered hexagonal structure, in μC/cm²": {"r²SCAN+rVV10": -16.9, "PBEsol": -16.7, "LDA": -17.1, "methods_agree_on_the_sign": "yes among these, but the wurtzite phase isn't kept in r²SCAN"}}, "r²SCAN+rVV10_structure_at_the_top_by_the_layered_hexagonal_structure": {"cell_A": [[10.519, 0.0, 0.0], [0.0, 12.146, 0.0], [0.0, 0.0, 9.86]], "fractional_positions": {"Ga": "0.0069 0.0209 0.9674; 0.1633 0.2545 0.9722; 0.0001 0.1573 0.2550; 0.9883 0.9960 0.4643; 0.1648 0.2530 0.4717; 0.9942 0.1712 0.6851; 0.1463 0.4177 0.6973; 0.9847 0.6759 0.2016; 0.1567 0.9233 0.2196; 0.9891 0.5035 0.4676; 0.9827 0.6663 0.7334; 0.1580 0.9176 0.7200; 0.3341 0.1624 0.2330; 0.5043 0.4094 0.2374; 0.5090 0.2498 0.4805; 0.3287 0.4955 0.9678; 0.5019 0.7196 0.9656; 0.5118 0.9201 0.2501; 0.5343 0.7523 0.4712; 0.5215 0.9050 0.6911; 0.8454 0.2487 0.9757; 0.6687 0.1695 0.2305; 0.6816 0.0032 0.4743; 0.8294 0.2462 0.4667; 0.6816 0.1660 0.7263; 0.8386 0.4131 0.7122; 0.6620 0.4837 0.9721; 0.8328 0.9271 0.2107; 0.6764 0.4988 0.4740; 0.8320 0.7551 0.4855; 0.6878 0.6621 0.7161; 0.8460 0.9316 0.7188", "Sr": "0.1659 0.4075 0.2239; 0.3533 0.9848 0.9731; 0.3315 0.9998 0.4722; 0.3192 0.1540 0.7227; 0.5029 0.4154 0.7171; 0.3364 0.6919 0.7134; 0.6566 0.0145 0.9630; 0.8054 0.7714 0.9565", "Sn": "0.9978 0.4972 0.9652; 0.1577 0.7554 0.9705; 0.1439 0.7484 0.4694; 0.4986 0.2561 0.9815; 0.3374 0.6714 0.2282; 0.3284 0.4983 0.4785; 0.8311 0.4104 0.2256; 0.6718 0.6625 0.2219", "N": "0.9882 0.0030 0.2249; 0.1640 0.2160 0.2605; 0.9862 0.1581 0.4712; 0.1436 0.4244 0.4701; 0.0162 0.0123 0.7034; 0.1350 0.2647 0.6794; 0.0072 0.1809 0.9659; 0.1717 0.4142 0.9589; 0.9762 0.5192 0.1935; 0.1554 0.7450 0.2102; 0.9816 0.6587 0.4678; 0.1340 0.9084 0.4277; 0.9908 0.5017 0.7370; 0.1250 0.7630 0.7259; 0.9987 0.6636 0.9637; 0.1436 0.9187 0.0083; 0.3475 0.9962 0.2242; 0.4964 0.2499 0.2042; 0.3429 0.2006 0.4633; 0.5167 0.4126 0.4646; 0.3356 0.9410 0.7177; 0.5250 0.2255 0.7564; 0.3191 0.1861 0.9900; 0.4906 0.4266 0.9851; 0.3607 0.5052 0.2507; 0.5062 0.7561 0.2589; 0.3239 0.6768 0.4553; 0.5346 0.9102 0.4716; 0.2990 0.4968 0.6916; 0.5474 0.7471 0.6768; 0.3300 0.6554 0.9930; 0.5310 0.8624 0.9649; 0.6739 0.0019 0.2378; 0.8438 0.2437 0.2429; 0.6648 0.1703 0.4416; 0.8372 0.4153 0.4579; 0.6765 0.0089 0.6972; 0.8320 0.2531 0.6980; 0.6818 0.2036 0.0121; 0.8275 0.4089 0.9788; 0.6620 0.4884 0.2325; 0.8363 0.7666 0.2240; 0.6864 0.6578 0.4374; 0.8368 0.9152 0.4973; 0.6992 0.5095 0.7100; 0.8344 0.7521 0.7034; 0.6457 0.6336 0.9953; 0.8582 0.9535 0.9292"}}, "notes_on_the_results": {"doubts": ["In r²SCAN, the wurtzite phase had 1 of its 24 columns turn over. It ended with a mean buckling of 0.64 Å, 0 columns flat, and its atoms 0.22 Å rms sideways from their sites."]}, "run_times": ["one route's r²SCAN+rVV10 relaxations and elastic bands in our DFT code, with starts and steps from PET-MAD (96 atoms): 1,166 s on 8 vCPUs (AMD EPYC 9755).", "a search for paths with PET-MAD, and its r²SCAN+rVV10 saddles in our DFT code, 2 runs (96 atoms): 2,763 to 4,137 s each on 16 vCPUs (Intel Xeon 6975P-C).", "r²SCAN+rVV10 single points in our DFT code, with a search for lower electronic states and Bader charges (96 atoms): 1,232 s on 8 vCPUs (AMD EPYC 9755).", "the phases, bands and saddle relaxed again in r²SCAN, in our DFT code, with steps from PET-MAD (96 atoms): 330 s on 8 vCPUs (AMD EPYC 9755).", "r²SCAN single points in our DFT code, with a search for lower electronic states (96 atoms): 416 s on 8 vCPUs (AMD EPYC 9755).", "the phases, bands and saddle relaxed again in PBEsol, in our DFT code, with steps from PET-MAD (96 atoms): 480 s on 8 vCPUs (AMD EPYC 9755).", "PBEsol single points in our DFT code, with a search for lower electronic states (96 atoms): 790 s on 8 vCPUs (AMD EPYC 9755).", "the phases, bands and saddle relaxed again in LDA, in our DFT code, with steps from PET-MAD (96 atoms): 595 s on 8 vCPUs (AMD EPYC 9755).", "LDA single points in our DFT code, with a search for lower electronic states (96 atoms): 581 s on 8 vCPUs (AMD EPYC 9755).", "HSE06 single points in our DFT code, with a search for lower electronic states (96 atoms): 136 s on one H100.", "r²SCAN+rVV10 single points in our DFT code, with a search for lower electronic states and Berry phases (96 atoms): 324 s on 8 vCPUs (AMD EPYC 9755).", "PBEsol single points in our DFT code, with a search for lower electronic states and Berry phases (96 atoms): 181 s on 8 vCPUs (AMD EPYC 9755).", "LDA single points in our DFT code, with a search for lower electronic states and Berry phases (96 atoms): 153 s on 8 vCPUs (AMD EPYC 9755)."]}